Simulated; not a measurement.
{"formula": "Sr2Au5Ge", "space_group": "I4mm", "property": "Bader charges", "method": {"name": "r²SCAN, with Bader's analysis of the density", "program": "our DFT code", "known_error": "In our tests on over 100 crystals, our DFT code's and VASP's mean charges of an element differed by 0.01 e in the median, and by about 0.3 e at most, in perchlorates, where our DFT code's match a calculation with all the electrons."}, "notes": ["Sites are numbered by element in the order of the structure's list, and are given only where an element's atoms differ by 0.05 e or more.", "A Bader charge is not an oxidation state: in a salt it's usually smaller, and in an alloy it also counts how the atoms share the space.", "Our own script averages the atoms' charges, and gives any maximum of the density on a bond between two like atoms of a non-metal or metalloid to those atoms.", "Electrons between the atoms, as in an electride, count as an atom's unless the density has a maximum there.", "The values leave out spin–orbit coupling."], "structure": {"cell": {"a": 6.473, "c": 9.712}, "sites": [["Sr", "4b", 0, 0.5, 0], ["Au", "2a", 0, 0, 0.0831], ["Au", "8c", 0.2352, 0.2352, 0.2551], ["Ge", "2a", 0, 0, 0.8307]], "relaxed_in": "r²SCAN", "starting_structure": "a calculated one from the Alexandria database"}, "values": {"mean_charges_e": {"Sr": 1.49, "Au": -0.69, "Ge": 0.45}, "charges_of_unlike_sites_e": {"Au1": -0.74, "Au2": -0.67}, "mean_basin_volumes_Å3": {"Sr": 20.1, "Au": 29.3, "Ge": 16.6}}, "ground_state": {"method": "r²SCAN", "program": "our DFT code", "energy_above_hull_meV_per_atom": 99, "magnetic_order": "none"}, "run_times": {"this_property": ["Our DFT code, r²SCAN single point with Bader charges (8 atoms, 432 k-points): 42 s on 4 vCPUs (Intel Xeon)."]}}